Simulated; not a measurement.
{"material": "amorphous SiO₂/largely crystalline HfO₂ with an oxide layer of 50% Ta and 50% Tl", "family": "dipole layers between amorphous silica and largely crystalline hafnia", "design": {"dopant": "Tl", "codopant": "Ta", "share": 50}, "added_cations_1e14_per_cm2": {"Ta": 3.63, "Tl": 3.63}, "method": "Learned potentials made this structure. NEP89 quenched the two films, and PET-MAD relaxed them, and then, with every mass set to 25 u, melted the middle of the stack at 5000 K, held it at 3200 K for 4.5 ps, cooled it to 1400 K in 9 ps and then to 100 K, and relaxed it. r²SCAN at 500 eV (PAW, Γ point, dipole correction) then relaxed it for up to 12 steps, towards 0.12 eV/Å. Atoms tagged 0 stayed where the potentials put them, and those tagged 2 moved as one body. The undoped stacks' and crystalline oxides' values were calculated beforehand in the DFT code, with the same PAW files. A threshold shift is the vacuum step of a blank, which is the same stack with a layer of HfO₂, less this stack's.", "check_against_measurements": "This method missed its check: for six elements, differences between mean shifts were 0.32 V off, where 0.25 was allowed and predicting no change gives 0.44. That supports a large change's direction, and not its size. The other quantities are unchecked. No measured shift was compared for Tl.", "limits": "There is no silicon channel, gate metal or fixed charge, and the layer was put at the interface by hand. The potentials have no explicit long-range electrostatics. PET-MAD's energies favour large dipoles more than r²SCAN's do, so it probably exaggerates differences between layers. The slab's free faces can set its gap. The melt's height is fixed by an assumed volume for each oxide, which the added thickness mostly repeats.", "note": "This is one small glass. Its step scatters from glass to glass by 0.6 to 1.2 V, depending on the layer, so only the mean of many is a prediction. A state's shares are as the DFT code divides it among the atoms, and another division would give other shares.", "zero_of_the_shifts": "The blank only adds HfO₂ to HfO₂, which should shift nothing, yet its vacuum step lies 0.26 ± 0.05 V from that of the stack with no layer, for an unknown cause. So the zero of these shifts is unsure by about that much, and those from the blank were mostly more negative than the measured ones.", "threshold_shift_of_all_cells_V": {"mean": -0.627, "standard_error": 0.073, "cells": 128, "mean_from_the_stack_with_no_layer": -0.362}, "r2SCAN": {"vacuum_step_hafnia_less_silica_eV": -1.014, "slab_gap_eV": 3.375, "highest_filled_state_shares": {"O": 0.66, "Si": 0.02, "Hf": 0.01, "Ta": 0.0, "Tl": 0.31}, "lowest_empty_state_shares": {"O": 0.35, "Si": 0.0, "Hf": 0.09, "Ta": 0.54, "Tl": 0.01}, "threshold_shift_V": 0.016, "largest_force_left_eV_per_angstrom": 0.119, "dopants": {"Ta": {"effective_coordination_number": 4.99, "oxygen_bond_angstrom": 1.942, "share_of_its_oxygens_on_Si": 0.21, "share_of_its_oxygens_on_Hf": 0.74}, "Tl": {"effective_coordination_number": 4.62, "oxygen_bond_angstrom": 2.762, "share_of_its_oxygens_on_Si": 0.5, "share_of_its_oxygens_on_Hf": 0.56}}, "Si_O_Si_bridges": 44, "oxygens_on_one_Si": 8, "O_O_bonds": 0}, "structure_from_the_learned_potentials": {"cell_angstrom": [10.5, 10.5, 30.0], "elements": "O O Si Si Si Si O Si O O O Si O O O O O O O O Si Si Si Si O O O O O O O Si O O O O O O Si O Si O O O Si Si Si Si O O Si Si Si O O O Si O O O O O O Si Si Si O O O O O O Hf O O O Hf O Hf O O Hf Hf O Hf O O O O Hf O Hf Hf O O O O O O O O O O O O O O O O Hf O O Hf Hf O Hf O O O O Hf Hf Hf O Hf Hf Hf Hf O O O O O O Hf O O O O Hf Hf O O Hf Ta O Ta Ta Ta O O O O O O Tl Tl O Tl O O Tl O O", "tags": "01000011111001110101001001000010001001101101101111101111101100010011000011211122222122212221112211222121211111121222211212121221121122211211212111111111111111111111", "positions_angstrom": [[1.488, 1.186, 7.242], [3.202, 1.415, 10.026], [5.208, 3.607, 6.587], [2.001, 6.512, 8.808], [0.108, 1.765, 7.937], [2.524, 10.424, 7.017], [8.885, 2.75, 11.524], [7.909, 0.33, 17.085], [2.12, 3.576, 10.902], [0.768, 1.406, 11.752], [3.971, 10.049, 16.015], [10.142, 4.735, 8.237], [2.964, 9.984, 8.535], [9.25, 7.971, 10.44], [4.495, 9.839, 10.793], [4.648, 6.101, 18.798], [0.076, 7.246, 5.443], [8.886, 7.999, 13.02], [6.92, 10.474, 6.455], [3.232, 0.747, 12.697], [5.449, 0.636, 6.789], [6.545, 5.991, 6.728], [3.401, 4.391, 11.504], [3.738, 6.014, 6.452], [5.057, 3.62, 8.203], [6.822, 4.125, 10.353], [7.717, 6.801, 5.972], [5.443, 2.107, 6.11], [2.614, 6.814, 5.619], [1.752, 9.341, 6.085], [2.308, 7.214, 10.184], [5.653, 4.68, 9.266], [9.348, 0.839, 7.428], [1.266, 7.563, 7.811], [7.384, 9.44, 11.486], [9.539, 5.99, 7.416], [3.376, 6.123, 8.036], [2.663, 8.559, 12.318], [8.397, 4.194, 10.814], [9.103, 8.836, 6.558], [3.802, 9.762, 12.322], [0.575, 1.961, 9.445], [10.342, 3.314, 7.457], [7.17, 9.408, 14.355], [3.298, 2.173, 13.56], [9.23, 7.217, 6.372], [1.765, 2.022, 10.551], [8.063, 9.441, 13.014], [4.437, 4.916, 10.347], [9.176, 4.364, 9.44], [9.642, 1.24, 11.652], [4.172, 0.146, 9.414], [2.116, 7.134, 11.778], [8.964, 4.432, 17.014], [8.763, 5.562, 11.688], [0.544, 6.888, 12.117], [9.457, 7.062, 11.802], [7.96, 9.428, 8.652], [9.04, 0.332, 12.931], [9.292, 0.263, 10.384], [6.523, 4.466, 6.161], [3.907, 4.44, 6.024], [3.986, 0.092, 6.269], [8.431, 9.387, 10.209], [1.427, 7.761, 6.195], [8.323, 10.082, 7.226], [4.036, 3.344, 12.58], [2.881, 5.764, 12.267], [5.176, 6.732, 6.261], [1.083, 5.178, 8.848], [6.45, 5.825, 8.379], [5.37, 0.556, 8.408], [7.598, 1.776, 20.409], [0.388, 2.999, 18.686], [7.631, 4.194, 22.735], [5.848, 2.459, 17.037], [4.177, 1.528, 16.743], [9.474, 5.566, 20.865], [7.632, 7.975, 24.114], [0.637, 6.728, 22.532], [4.132, 4.2, 22.744], [5.882, 5.31, 23.018], [4.13, 7.978, 24.119], [7.672, 8.566, 18.983], [5.882, 0.066, 23.026], [0.632, 4.199, 22.744], [9.382, 1.429, 24.506], [2.288, 2.829, 20.377], [2.381, 1.434, 24.514], [4.132, 2.73, 24.138], [5.882, 1.431, 24.504], [0.698, 6.797, 20.378], [7.664, 7.099, 20.458], [2.534, 2.578, 17.097], [2.382, 9.126, 24.55], [2.382, 3.878, 24.557], [8.321, 1.67, 16.297], [9.345, 0.319, 20.805], [9.378, 3.874, 24.556], [0.635, 9.453, 22.734], [4.124, 1.48, 22.551], [5.833, 8.143, 20.559], [2.38, 6.683, 24.497], [2.468, 0.33, 20.908], [7.63, 1.476, 22.549], [4.181, 3.463, 18.997], [9.325, 2.883, 20.65], [7.671, 5.76, 19.023], [7.314, 3.792, 14.686], [5.951, 4.442, 19.274], [5.902, 2.892, 20.713], [4.12, 6.729, 22.533], [9.526, 9.539, 19.172], [0.634, 7.976, 24.119], [5.884, 9.122, 24.546], [2.382, 0.072, 23.032], [7.632, 9.449, 22.728], [7.703, 0.564, 18.736], [9.504, 8.057, 20.581], [4.13, 9.453, 22.734], [5.836, 9.489, 18.998], [0.632, 2.729, 24.138], [4.133, 1.868, 20.388], [9.383, 6.679, 24.486], [0.546, 1.804, 20.377], [9.382, 5.31, 23.018], [2.381, 5.316, 23.023], [4.085, 7.028, 20.487], [5.872, 0.327, 20.692], [5.885, 3.876, 24.556], [3.891, 8.604, 18.979], [0.79, 0.32, 18.978], [5.88, 6.682, 24.484], [0.634, 1.481, 22.551], [7.632, 2.727, 24.134], [5.839, 5.606, 20.941], [4.661, 7.207, 15.138], [9.38, 9.119, 24.544], [2.468, 5.671, 20.793], [9.369, 4.365, 19.096], [9.383, 0.066, 23.027], [0.839, 8.384, 18.867], [7.63, 6.722, 22.53], [2.217, 3.987, 18.502], [5.361, 9.032, 15.35], [2.312, 8.226, 20.849], [4.702, 6.242, 16.832], [7.444, 3.433, 16.426], [2.307, 9.558, 19.468], [1.883, 2.692, 14.057], [0.651, 5.505, 18.81], [5.603, 8.006, 17.193], [6.411, 10.252, 16.772], [6.093, 4.999, 16.942], [4.006, 0.578, 18.744], [0.603, 1.185, 15.716], [6.494, 2.101, 13.156], [7.584, 3.224, 18.856], [8.385, 7.035, 16.487], [4.813, 9.352, 13.494], [9.147, 9.79, 17.117], [1.272, 4.861, 14.825], [3.044, 5.353, 16.947], [4.346, 1.948, 14.766]]}, "structure_after_r2SCAN": {"cell_angstrom": [10.5, 10.5, 30.0], "elements": "O O Si Si Si Si O Si O O O Si O O O O O O O O Si Si Si Si O O O O O O O Si O O O O O O Si O Si O O O Si Si Si Si O O Si Si Si O O O Si O O O O O O Si Si Si O O O O O O Hf O O O Hf O Hf O O Hf Hf O Hf O O O O Hf O Hf Hf O O O O O O O O O O O O O O O O Hf O O Hf Hf O Hf O O O O Hf Hf Hf O Hf Hf Hf Hf O O O O O O Hf O O O O Hf Hf O O Hf Ta O Ta Ta Ta O O O O O O Tl Tl O Tl O O Tl O O", "tags": "01000011111001110101001001000010001001101101101111101111101100010011000011211122222122212221112211222121211111121222211212121221121122211211212111111111111111111111", "positions_angstrom": [[1.488, 1.186, 7.242], [3.248, 1.438, 10.004], [5.208, 3.607, 6.587], [2.001, 6.512, 8.808], [0.108, 1.765, 7.937], [2.524, 10.424, 7.017], [8.955, 2.708, 11.409], [8.453, 0.314, 16.784], [2.175, 3.615, 10.87], [0.872, 1.424, 11.718], [4.405, 10.103, 15.943], [10.142, 4.735, 8.237], [2.964, 9.984, 8.535], [9.331, 7.913, 10.359], [4.525, 9.812, 10.751], [5.245, 6.076, 18.467], [0.076, 7.246, 5.443], [9.015, 7.984, 12.935], [6.92, 10.474, 6.455], [3.328, 0.72, 12.677], [5.449, 0.636, 6.789], [6.545, 5.991, 6.728], [3.462, 4.413, 11.474], [3.738, 6.014, 6.452], [5.057, 3.62, 8.203], [6.826, 4.111, 10.354], [7.717, 6.801, 5.972], [5.443, 2.107, 6.11], [2.614, 6.814, 5.619], [1.752, 9.341, 6.085], [2.357, 7.213, 10.175], [5.653, 4.68, 9.266], [9.348, 0.839, 7.428], [1.266, 7.563, 7.811], [7.512, 9.436, 11.424], [9.539, 5.99, 7.416], [3.376, 6.123, 8.036], [2.765, 8.54, 12.34], [8.414, 4.174, 10.788], [9.103, 8.836, 6.558], [3.913, 9.74, 12.302], [0.611, 2.009, 9.431], [10.342, 3.314, 7.457], [7.418, 9.468, 14.26], [3.468, 2.184, 13.463], [9.23, 7.217, 6.372], [1.824, 2.065, 10.514], [8.258, 9.447, 12.902], [4.454, 4.985, 10.315], [9.138, 4.375, 9.396], [9.76, 1.232, 11.554], [4.172, 0.146, 9.414], [2.202, 7.129, 11.773], [9.548, 4.388, 16.642], [8.828, 5.536, 11.654], [0.629, 6.856, 12.071], [9.55, 7.017, 11.73], [7.96, 9.428, 8.652], [9.202, 0.324, 12.833], [9.463, 0.197, 10.306], [6.523, 4.466, 6.161], [3.907, 4.44, 6.024], [3.986, 0.092, 6.269], [8.547, 9.353, 10.153], [1.427, 7.761, 6.195], [8.323, 10.082, 7.226], [4.174, 3.331, 12.449], [2.963, 5.765, 12.269], [5.176, 6.732, 6.261], [1.083, 5.178, 8.848], [6.45, 5.825, 8.379], [5.37, 0.556, 8.408], [8.219, 1.821, 20.077], [0.976, 3.036, 18.387], [8.259, 4.227, 22.387], [6.44, 2.438, 16.627], [4.687, 1.602, 16.568], [10.068, 5.608, 20.508], [8.26, 8.008, 23.766], [1.264, 6.761, 22.184], [4.759, 4.233, 22.396], [6.51, 5.344, 22.67], [4.757, 8.011, 23.771], [8.255, 8.599, 18.682], [6.51, 0.1, 22.678], [1.259, 4.232, 22.396], [10.009, 1.462, 24.158], [2.899, 2.864, 20.074], [3.008, 1.467, 24.166], [4.759, 2.763, 23.79], [6.509, 1.464, 24.156], [1.294, 6.837, 20.021], [8.268, 7.11, 20.109], [3.026, 2.587, 16.878], [3.009, 9.159, 24.202], [3.009, 3.912, 24.209], [8.872, 1.615, 15.934], [9.978, 0.358, 20.48], [10.006, 3.907, 24.208], [1.262, 9.486, 22.386], [4.752, 1.514, 22.203], [6.43, 8.153, 20.254], [3.008, 6.717, 24.149], [3.061, 0.357, 20.576], [8.258, 1.509, 22.201], [4.812, 3.406, 18.607], [9.918, 2.932, 20.322], [8.265, 5.789, 18.646], [7.856, 3.688, 14.277], [6.557, 4.45, 18.937], [6.512, 2.935, 20.397], [4.747, 6.762, 22.185], [10.124, 9.571, 18.838], [1.261, 8.009, 23.77], [6.511, 9.155, 24.198], [3.009, 0.105, 22.683], [8.259, 9.482, 22.379], [8.42, 0.607, 18.429], [10.113, 8.093, 20.229], [4.758, 9.486, 22.386], [6.418, 9.516, 18.714], [1.259, 2.762, 23.79], [4.738, 1.911, 20.084], [10.01, 6.712, 24.138], [1.142, 1.831, 20.046], [10.009, 5.343, 22.67], [3.009, 5.349, 22.674], [4.697, 7.047, 20.14], [6.502, 0.364, 20.353], [6.512, 3.909, 24.208], [4.502, 8.603, 18.65], [1.392, 0.349, 18.645], [6.507, 6.715, 24.136], [1.261, 1.514, 22.203], [8.259, 2.76, 23.786], [6.47, 5.63, 20.591], [4.986, 7.226, 14.899], [10.008, 9.152, 24.196], [3.078, 5.684, 20.414], [9.953, 4.385, 18.736], [10.011, 0.099, 22.679], [1.455, 8.41, 18.519], [8.258, 6.756, 22.182], [2.796, 4.031, 18.241], [5.709, 9.032, 15.198], [2.922, 8.252, 20.514], [5.226, 6.185, 16.505], [8.015, 3.401, 16.029], [2.921, 9.585, 19.136], [2.075, 2.738, 13.972], [1.218, 5.549, 18.458], [6.174, 7.941, 16.862], [6.912, 10.252, 16.645], [6.658, 4.983, 16.528], [4.581, 0.586, 18.493], [1.178, 0.937, 15.548], [6.617, 2.019, 12.944], [8.164, 3.234, 18.504], [8.889, 7.087, 16.175], [5.037, 9.368, 13.367], [9.679, 9.747, 16.774], [1.43, 4.868, 14.844], [3.573, 5.319, 16.678], [4.599, 1.978, 14.589]]}, "run_times": ["melt and quench of 2 cells with the learned potential PET-MAD, 64 runs (164 atoms): 2,117 to 5,622 s each on 4 vCPUs (AMD EPYC, Intel Xeon).", "r²SCAN relaxation, 128 runs (164 atoms): 115 to 777 s each on 16 vCPUs (AMD EPYC, Intel Xeon).", "HSE06 single point, 4 runs (164 atoms): 643 to 810 s each on 16 vCPUs (AMD EPYC)."]}